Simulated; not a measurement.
{"formula": "Rb4CdPu3O12", "space_group": "Im-3m", "property": "orbital make-up of the electronic states", "method": {"name": "r²SCAN+U (U = 1 eV on Pu), with Löwdin's projections of the states", "program": "dft", "known_error": "We haven't tested it with a U on an f shell, and without a U another choice of orbitals often changes a share by 10 to 60% of itself, and typically moves a centre by 0.1 eV, or by 0.3 for an early metal's d and 0.7 for a metal's p."}, "notes": ["The DFT code projects the states on free atoms' orbitals, made orthogonal by Löwdin's method, and our own script averages over energy, so counts and shares are approximate.", "A shell's centre is the mean energy of the middle 80% of its filled states, over all its element's atoms, and its marks are the means around their 10% and 90% points. Its count includes its share of the bonds, so a formally empty shell has one too.", "What a shell has below the lowest energy that is counted, as in the 2s bands of N, O and F, is left out, so its count can be short.", "In our tests against measurement (in arXiv:1505.05245 and arXiv:2007.11150), r²SCAN put the d states of Zn and Cd 1.6 to 3.2 eV too high.", "Energies are from the valence-band top, and states are counted down to −12 eV, or −17 for Rb 4p and Cd 4d. A shell may have gaps between its marks, so its centre is a mean and needn't be a level. Weight in a distant band can pull a mark far out, and the centre too.", "The U lowers the filled states of the shell that it acts on and raises the empty ones, so these figures depend on its size.", "In reality the 5f states of Pu are much changed by spin–orbit coupling and by correlation, which are left out, so their figures are only a rough guide.", "The shares of the highest filled and the lowest empty state are means over any states that are degenerate with them. Those within 0.3 eV can differ, since a flatter band nearby can outweigh that state.", "The rest of the states lies in shells that aren't named, such as most elements' outer s, or in no orbital, as between the atoms. Most metals' empty p shells aren't projected on, so their neighbours' counts and shares take in part of that weight.", "The d shell of Pu is wide enough to take in part of the neighbours' states, so its weight in the filled states can be too high.", "These states are calculated without spin–orbit coupling, which would split Rb 4p.", "The remaining notes are on the crystal's structure and ground state.", "With spin–orbit coupling a gap in r²SCAN+U is usually too narrow, so it needn't be nearer the real one than the gap without.", "r²SCAN+U can choose the wrong magnetic order, or give one to a crystal that really has none."], "caution": "The crystal's structure or ground state is in some doubt; see the notes after the results.", "structure": {"cell": {"a": 8.583}, "sites": [["Rb", "8c", 0.25, 0.25, 0.25], ["Cd", "2a", 0, 0, 0], ["Pu", "6b", 0, 0.5, 0.5], ["O", "12d", 0.25, 0, 0.5], ["O", "12e", 0.2744, 0, 0]], "relaxed_in": "r²SCAN+U (U = 1 eV on Pu)", "starting_structure": "a calculated one from the Alexandria database"}, "values": {"filled_shells": {"Rb 4p": {"electrons_per_atom": 5.9, "centre_eV": -9.19, "lower_mark_eV": -9.3, "upper_mark_eV": -8.6}, "Cd 4d": {"electrons_per_atom": 9.9, "centre_eV": -7.46, "lower_mark_eV": -7.7, "upper_mark_eV": -6.8}, "Pu 6d": {"electrons_per_atom": 1.6, "centre_eV": -3.39, "lower_mark_eV": -6.4, "upper_mark_eV": -2.2}, "Pu 5f": {"electrons_per_atom": 4.7, "centre_eV": -2.04, "lower_mark_eV": -3.2, "upper_mark_eV": -0.5}, "O 2p": {"electrons_per_atom": 4.6, "centre_eV": -2.44, "lower_mark_eV": -4.0, "upper_mark_eV": -0.9}}, "shares_within_0.3_eV_of_the_valence_band_top_percent": {"Pu 5f": 48, "O 2p": 47, "Pu 6d": 1, "the rest": 4}, "shares_within_0.3_eV_of_the_conduction_band_bottom_percent": {"Pu 5f": 79, "O 2p": 17, "Pu 6d": 1, "the rest": 4}, "shares_of_the_highest_filled_state_percent": {"O 2p": 52, "Pu 5f": 44, "Pu 6d": 1, "the rest": 3}, "shares_of_the_lowest_empty_state_percent": {"Pu 5f": 83, "O 2p": 13, "Pu 6d": 1, "the rest": 4}}, "ground_state": {"method": "r²SCAN+U", "program": "dft", "energy_above_hull_meV_per_atom": 20, "magnetic_order": "antiferromagnetic"}, "notes_on_the_results": {"notes": ["The highest energy at which Rb 4p holds most of the states is −9.01 eV, and the next band begins 1.20 eV above that.", "The remaining notes are on the crystal's structure and ground state.", "The ground state's moments on plutonium are the spins alone, without the orbital moments that spin–orbit coupling brings. The real moments on plutonium, and their order, may be quite different, or they may vanish.", "An order of the f orbitals shifts atoms by up to 0.10 Å, which is averaged out in the structure that is given.", "The electrons with a U may settle in several states, and this is the lowest that a search found in this cell.", "The ground state's band edges weren't searched for again with spin–orbit coupling, so its gap with that may be too wide."]}, "run_times": {"this_property": ["r²SCAN+U single point with density of states (40 atoms, 3×3×3 k-mesh, 7×7×7 k-mesh for the density of states, spin-polarised): 3.2 min on 16 vCPUs (AMD EPYC)."]}}